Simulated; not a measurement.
{"formula": "CsBC2F8", "space_group": "P2_1/m", "property": "Bader charges", "method": {"name": "r²SCAN, with Bader's analysis of the density", "program": "our DFT code", "known_error": "In our tests on over 100 crystals, our DFT code's and VASP's mean charges of an element differed by 0.01 e in the median, and by about 0.3 e at most, in perchlorates, where our DFT code's match a calculation with all the electrons."}, "notes": ["Sites are numbered by element in the order of the structure's list, and are given only where an element's atoms differ by 0.05 e or more.", "A Bader charge is not an oxidation state: in a salt it's usually smaller, and in an alloy it also counts how the atoms share the space.", "Our own script averages the atoms' charges, and gives any maximum of the density on a bond between two like atoms of a non-metal or metalloid to those atoms.", "The remaining notes are on the crystal's structure and ground state.", "The gap of a halide in r²SCAN is typically 25 to 35% too narrow, by our tests."], "structure": {"cell": {"a": 5.966, "b": 7.516, "c": 8.189, "beta": 101.09}, "sites": [["Cs", "2e", 0.0113, 0.25, 0.2248], ["B", "2e", 0.6815, 0.25, 0.799], ["C", "2e", 0.422, 0.25, 0.8366], ["C", "2e", 0.6874, 0.25, 0.5975], ["F", "2e", 0.4253, 0.25, 1.0041], ["F", "2e", 0.4783, 0.25, 0.4949], ["F", "4f", 0.2018, 0.6061, 0.451], ["F", "4f", 0.2062, 0.5971, 0.1268], ["F", "4f", 0.2953, 0.1057, 0.7757]], "relaxed_in": "r²SCAN", "starting_structure": "a measured one from the Crystallography Open Database"}, "values": {"mean_charges_e": {"Cs": 0.97, "B": 2.3, "C": 1.28, "F": -0.73}, "charges_of_unlike_sites_e": {"F1": -0.68, "F2": -0.69, "F3": -0.68, "F4": -0.85, "F5": -0.69}, "mean_basin_volumes_Å3": {"Cs": 36.0, "B": 1.6, "C": 5.2, "F": 15.8}}, "ground_state": {"method": "r²SCAN", "program": "our DFT code", "energy_above_hull_meV_per_atom": 310, "magnetic_order": "none"}, "notes_on_the_results": {"notes": ["The basins leave out 3% of the cell, where the density is under 0.001 electrons per bohr³."]}, "run_times": {"this_property": ["Our DFT code, r²SCAN single point with Bader charges (24 atoms, 120 k-points): 26 s on 16 vCPUs (Intel Xeon)."]}}